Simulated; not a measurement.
{"formula": "Fe2TaGa", "space_group": "Fm-3m", "property": "magnetic ground state among collinear orders", "method": {"name": "r²SCAN", "program": "dft", "known_error": "On metals of V to Ni other than oxides and halides in our tests, it told rightly whether a magnet has a net moment or is an antiferromagnet in 82 of 96, made strong magnets' net moments 14% too large on average, and gave moments to 13 of 22 that have no magnetic order. Its competing phases and elements may have used any of our builds. Put on one zero, their energies agreed within 0.13 meV per atom in nine of ten, but about one magnetic run in fifty ended in another state."}, "notes": ["The moments are spins alone, and a site's is that within a sphere whose radius is about 0.4 of its atom's shortest bond.", "The values with spin–orbit coupling rest on a further run, with no atom moved and the spins started along c. All the others leave it out.", "r²SCAN puts the magnetic metals Cr, Fe and Co too low in energy beside many of their compounds, so one that has been made can seem unstable, most of all where that element is among its competing phases.", "Plain r²SCAN's moments in the antiferromagnetic metals that we tested were about right where the measured ones are large, but 1 to 2 μB too high where those are about 2 μB or less. Plain r²SCAN also gives moments, small or large, to many metals that have no magnetic order."], "caution": "Some of these results are doubtful; see the notes after them.", "structure": {"cell": {"a": 5.972}, "sites": [["Fe", "8c", 0.25, 0.25, 0.25], ["Ta", "4a", 0, 0, 0], ["Ga", "4b", 0.5, 0.5, 0.5]], "relaxed_in": "r²SCAN", "starting_structure": "a calculated one from the Open Quantum Materials Database"}, "values": {"magnetic_order": "antiferromagnetic", "kind_of_order_is_decided_in_this_method": true, "net_moment_μB_per_formula_unit": 0.0, "site_moments_μB": {"Fe": [1.99, -1.99]}, "with_spin_orbit": {"sizes_of_spin_moments_μB": {"Fe": 1.98}}, "without_it_on_the_same_k_points": {"sizes_of_spin_moments_μB": {"Fe": 1.99}}, "list_of_orders": [{"order": "the ground state's order (spins opposed in 1/3 of the Fe–Fe pairs at 2.99 Å)", "energy_meV_per_magnetic_atom": -214}, {"order": "spins opposed in all of the Fe–Fe pairs at 2.99 Å (0.7 μB on Fe)", "energy_meV_per_magnetic_atom": -160}, {"order": "spins opposed in half of the Fe–Fe pairs at 2.99 Å (0.6 μB on Fe)", "energy_meV_per_magnetic_atom": -149}, {"order": "parallel spins", "energy_meV_per_magnetic_atom": 0}]}, "ground_state": {"method": "r²SCAN", "program": "dft", "energy_above_hull_meV_per_atom": 56}, "notes_on_the_results": {"notes": ["By their coarse meshes of k-points, the list's energies can be several meV off.", "Spins are opposed in 1/3 of the Fe–Fe pairs at 2.99 Å and in 2/3 at 4.22 Å. The spins form alternating (100) layers, 3.0 Å apart.", "This is the lowest state found from 13 collinear starts. The list's distances and energies, per Fe, are from rougher runs with fewer k-points, on one structure close to the final one. With the two compared states relaxed and with the full k-points, this state lies 14.0 meV per Fe below the state without moments.", "In its magnetic order, a distortion strains the crystal by up to 1.1%, which is averaged out in the structure that is given."]}}